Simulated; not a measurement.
{"formula": "Y4FeZn", "space_group": "C2/c", "property": "orbital make-up of the electronic states", "method": {"name": "r²SCAN, with Löwdin's projections of the states", "program": "our DFT code", "known_error": "In our tests on 61 crystals, our DFT code and VASP agreed within 0.05 eV on a centre and 1 point on a share nine times in ten, but another choice of orbitals often changes a share by 10 to 60% of itself, and typically moves a centre by 0.1 eV, or by 0.3 for an early metal's d and 0.7 for a metal's p."}, "notes": ["Our DFT code projects the states on free atoms' orbitals, made orthogonal by Löwdin's method, and our own script averages over energy, so counts and shares are approximate.", "A shell's centre is the mean energy of the middle 80% of its filled states, over all its element's atoms, and its marks are the means around their 10% and 90% points. Its count includes its share of the bonds, so a formally empty shell has one too.", "In our tests against measurement (in arXiv:1505.05245 and arXiv:2007.11150), r²SCAN put the d states of Zn and Cd 1.6 to 3.2 eV too high.", "Energies are from the Fermi level, and states are counted down to −12 eV, or −17 for Y 4d and Zn 3d. A shell may have gaps between its marks, so its centre is a mean and needn't be a level. Weight in a distant band can pull a mark far out, and the centre too.", "Densities of states are of both spins, and are converged to about 5%, except beside narrow peaks and in dips. Those at the Fermi level are averaged over about 0.1 eV, so beside a steep edge they take in its tail.", "The rest of the states lies in shells that aren't named, such as most elements' outer s, or in no orbital, as between the atoms. Most metals' empty p shells aren't projected on, so their neighbours' counts and shares take in part of that weight.", "The d shell of Y is wide enough to take in part of the neighbours' states, so its weight in the filled states and at the Fermi level can be too high.", "The remaining notes are on the crystal's structure and ground state.", "r²SCAN puts the magnetic metals Cr, Fe and Co too low in energy beside many of their compounds, so one that has been made can seem unstable, most of all where that element is among its competing phases.", "r²SCAN can give a metal moments that are too large, or that the real one lacks, and can choose the wrong order."], "caution": "The crystal's structure or ground state is in some doubt; see the notes after the results.", "values": {"filled_shells": {"Y 4d": {"electrons_per_atom": 2.2, "centre_eV": -1.27, "lower_mark_eV": -3.2, "upper_mark_eV": -0.3}, "Fe 3d": {"electrons_per_atom": 6.8, "centre_eV": -2.18, "lower_mark_eV": -2.9, "upper_mark_eV": -0.6}, "Zn 3d": {"electrons_per_atom": 9.9, "centre_eV": -7.1, "lower_mark_eV": -7.2, "upper_mark_eV": -7.0}}, "states_at_the_fermi_level_per_eV_per_atom": 0.67, "mean_states_per_eV_per_atom_in_ranges_from_the_fermi_level": {"−1.5 to 0 eV": 1.04, "−0.3 to 0 eV": 0.9, "0 to 0.3 eV": 0.72, "0 to 1.5 eV": 1.04}, "shares_at_the_fermi_level_percent": {"Y 4d": 65, "Fe 3d": 16, "the rest": 19}, "states_at_the_fermi_level_per_eV_per_atom_of_its_element": {"Y 4d": 0.66, "Fe 3d": 0.63, "Zn 3d": 0.008}}, "structure": {"cell": {"a": 8.376, "b": 12.513, "c": 6.21, "beta": 105.4}, "sites": [["Y", "8f", 0.1024, 0.1745, 0.0392], ["Y", "8f", 0.2078, 0.4213, 0.4108], ["Fe", "4e", 0, 0.0018, 0.25], ["Zn", "4e", 0, 0.628, 0.25]], "relaxed_in": "r²SCAN", "starting_structure": "a calculated one from the Alexandria database"}, "ground_state": {"method": "r²SCAN", "program": "our DFT code", "energy_above_hull_meV_per_atom": 109, "magnetic_order": "antiferromagnetic"}, "notes_on_the_results": {"notes": ["Within 1.5 eV of the Fermi level the density of states, per eV and atom and averaged over about 0.1 eV, is highest (1.35) at −0.65 eV. It stays above half of that from −1.63 to −0.03 eV, which reaches beyond those 1.5 eV. Within 1.5 eV of the Fermi level it is lowest (0.67) at the Fermi level.", "The remaining notes are on the crystal's structure and ground state.", "In its magnetic order, a distortion shifts atoms by up to 0.02 Å, which is averaged out in the structure that is given."]}, "run_times": {"this_property": ["Our DFT code, r²SCAN single point with density of states (24 atoms, 90 k-points, 495-point k-mesh for the density of states, spin-polarised): 5.2 min on 16 vCPUs (AMD EPYC)."]}}